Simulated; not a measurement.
{"formula": "Sr2Cu(SeO3)2Cl2", "space_group": "P2_1/c", "property": "refractive index and optical absorption", "method": {"name": "r²SCAN by independent particles, moved to HSE06's gap, without excitons, local fields, phonons or spin–orbit coupling", "program": "dft", "known_error": "We have no test on magnets, and in our tests on 54 other crystals with direct gaps over 1.2 eV, it missed the refractive index measured below the gap by 3% on average."}, "notes": ["The onsets share the error of HSE06's gap. In our tests on nine magnetic oxides of copper, HSE06's gap was always wider than the measured one, by 1.4 eV on average.", "The remaining notes are on the crystal's structure and ground state.", "r²SCAN binds monovalent Cu in oxides too weakly against divalent Cu and the metal, by about 0.1 eV for each Cu atom in our test against measurement. So it makes Cu₂O unstable against CuO and Cu, though the real one is stable. r²SCAN binds monovalent Cu in halides too weakly against divalent Cu and the metal, by 0.3 to 0.5 eV for each Cu atom in our tests against measurement. So it makes the real CuCl, CuBr and CuI unstable, and halides with less Cu too stable.", "r²SCAN can choose the wrong magnetic order, or give one to a crystal that really has none."], "caution": "Some of these results are doubtful; see the notes after them.", "values": {"refractive_index_at_long_wavelengths": 1.82, "electronic_permittivity": 3.3, "refractive_index_at_589_nm": 1.85, "refractive_index_at_589_nm_by_polarisation": {"perpendicular to the ab plane": 1.79, "along b": 1.84, "along a": 1.9}, "birefringence_at_long_wavelengths": 0.097, "birefringence_at_589_nm": 0.11, "abbe_number": 39, "onset_of_direct_absorption_at_1_per_μm_eV": 3.71, "onset_above_band_gap_eV": 0.02, "onset_of_direct_absorption_at_10_per_μm_eV": 4.15, "direct_absorption_at_589_nm_per_μm": 0, "efficiency_of_an_ideal_solar_cell_0.5_μm_thick_by_direct_absorption_percent": 0.3}, "structure": {"cell": {"a": 5.236, "b": 6.554, "c": 13.296, "beta": 111.76}, "sites": [["Sr", "4e", 0.2867, 0.2217, 0.7691], ["Cu", "2a", 0, 0, 0], ["Se", "4e", 0.4223, 0.7508, 0.928], ["Cl", "4e", 0.0807, 0.6423, 0.1158], ["O", "4e", 0.1224, 0.6081, 0.3858], ["O", "4e", 0.3665, 0.5965, 0.8223], ["O", "4e", 0.3771, 0.0659, 0.1024]], "relaxed_in": "r²SCAN", "starting_structure": "a calculated one from the Materials Project"}, "ground_state": {"method": "r²SCAN", "program": "dft", "energy_above_hull_meV_per_atom": 4, "magnetic_order": "antiferromagnetic"}, "notes_on_the_results": {"notes": ["Every transition is moved up by 2.16 eV, which makes the least direct gap 3.70 eV, as in HSE06. That is also its band gap, to within 0.02 eV.", "The transition across r²SCAN's least direct gap is forbidden or nearly so: its Kane energy 2|p|²/m is under 0.01 eV. No transition at that point up to 3.0 eV higher has a mean Kane energy of 1 eV.", "The polarisations' onsets lie close together: their spread, from where one reaches 1 per μm to where all do, is 0.03 eV.", "Up to 11 eV, the mean ε₂, smoothed, has peaks of 0.65 at 4.2 eV, 0.87 at 6.2 eV, 3.1 at 8.8 eV and 3.8 at 10.8 eV.", "The shift exceeds the gap that it corrects, so the strength of the absorption near the edge is uncertain. Where that absorption is strong, the index is uncertain too, even at long wavelengths. In a magnet one shift for all transitions is crude, and those within an ion's own shell, which colour many such crystals, are missing. Local fields, which are strong in a molecule or a molecular ion, would lower the index most along its bonds, and can halve the birefringence.", "The remaining notes are on the crystal's structure and ground state.", "Without a U, the gap in r²SCAN of a compound with moments on an open d shell can be several times too narrow."]}, "run_times": {"this_property": ["HSE06 single point with band energies (52 atoms, 8 k-points, bands at 5 k-points, spin-polarised): 4.6 min on 32 vCPUs (AMD EPYC).", "r²SCAN single point with independent-particle optics, 2 runs (52 atoms, 48 k-points, spin-polarised): 2.8 min (1 k-point for the optics, 117 empty bands) and 2.0 h (212 empty bands) on 16 vCPUs (AMD EPYC).", "Together these used 36 vCPU-hours."]}}